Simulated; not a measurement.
{"material": "amorphous SiO₂/largely crystalline HfO₂ with an oxide layer of 50% B and 50% Ba, at 10.9×10¹⁴ cations/cm²", "family": "thinner and thicker dipole layers between amorphous silica and largely crystalline hafnia", "design": {"dopant": "B", "codopant": "Ba", "share": 50, "cations": 12}, "added_cations_1e14_per_cm2": {"B": 5.44, "Ba": 5.44}, "method": "Learned potentials made this structure. NEP89 quenched the two films, and PET-MAD relaxed them, and then, with every mass set to 25 u, melted the middle of the stack at 5000 K, held it at 3200 K for 4.5 ps, cooled it to 1400 K in 9 ps and then to 100 K, and relaxed it. r²SCAN at 500 eV (PAW, Γ point, dipole correction) then relaxed it for up to 12 steps, towards 0.12 eV/Å. Atoms tagged 0 stayed where the potentials put them, and those tagged 2 moved as one body. The undoped stacks' and crystalline oxides' values were calculated beforehand in the DFT code, with the same PAW files. A threshold shift is the vacuum step of a blank, which is the same stack with a layer of HfO₂, less this stack's. The blank's layer has as many cations as this one. What HSE06 adds to the blank is taken from a blank with eight. No cell was tested for whether bonds still join the silica to the hafnia.", "check_against_measurements": "At this dose the method failed its check. With La, Al and Y, mean shifts from the blank were 0.37 V off, where predicting no shift gives 0.29, though the three came out in the measured order. From the stack with no layer, which wasn't the check's zero, they were 0.20 V off. The measured values were interpolated or scaled from other doses, and the other elements and quantities are unchecked at this one. No measured shift was compared for B. No measured shift was compared for Ba.", "limits": "There is no silicon channel, gate metal or fixed charge, and the layer was put at the interface by hand. The potentials have no explicit long-range electrostatics. PET-MAD's energies favour large dipoles more than r²SCAN's do, so it probably exaggerates differences between layers. The slab's free faces can set its gap. The melt's height is fixed by an assumed volume for each oxide, which the added thickness mostly repeats.", "note": "This is one small glass. Its step scatters from glass to glass by 0.6 to 1.2 V, depending on the layer, so only the mean of many is a prediction. A state's shares are as the DFT code divides it among the atoms, and another division would give other shares.", "zero_of_the_shifts": "The blank only adds HfO₂ to HfO₂, which should shift nothing, yet its vacuum step lies 0.41 ± 0.05 V from that of the stack with no layer, for an unknown cause. So the zero of these shifts is unsure by about that much, and those from the blank were mostly more negative than the measured ones.", "threshold_shift_of_all_cells_V": {"mean": -1.171, "standard_error": 0.091, "cells": 126, "mean_from_the_stack_with_no_layer": -0.758}, "r2SCAN": {"vacuum_step_hafnia_less_silica_eV": -3.023, "slab_gap_eV": 3.133, "highest_filled_state_shares": {"O": 0.95, "Si": 0.05, "Hf": 0.0, "B": 0.0, "Ba": 0.0}, "lowest_empty_state_shares": {"O": 0.39, "Si": 0.0, "Hf": 0.61, "B": 0.0, "Ba": 0.0}, "threshold_shift_V": 1.041, "largest_force_left_eV_per_angstrom": 0.077, "dopants": {"B": {"effective_coordination_number": 2.91, "oxygen_bond_angstrom": 1.372, "share_of_its_oxygens_on_Si": 0.25, "share_of_its_oxygens_on_Hf": 0.25}, "Ba": {"effective_coordination_number": 6.1, "oxygen_bond_angstrom": 2.77, "share_of_its_oxygens_on_Si": 0.25, "share_of_its_oxygens_on_Hf": 0.42}}, "Si_O_Si_bridges": 46, "oxygens_on_one_Si": 5, "O_O_bonds": 0}, "structure_from_the_learned_potentials": {"cell_angstrom": [10.5, 10.5, 30.0], "elements": "O O O O Si O Si O O O O O Si O O Si Si Si O Si Si O O O Si O Si O O Si O O O Si O O O O O Si Si O O Si O O O O O Si Si O O O O O O Si Si O Si O O O Si Si O O Si O O Si O O Hf Hf O O O O O O O O O Hf Hf O Hf O Hf Hf Hf Hf O O Hf O Hf O O O O O O O O Hf Hf O Hf Hf Hf O O O Hf O O O O O O Hf O Hf O O O O O O Hf Hf O O O Hf O O O O Hf Hf O O B B B O Ba O O O O O B B O O Ba O Ba Ba Ba O Ba O O B O", "tags": "101100001101111010111001000011101101111100010001011101000000111001010010112112121122211212111222212212111212222211222221211211111212212111122212111111111111111111111111111", "positions_angstrom": [[0.426, 6.991, 11.045], [8.443, 6.073, 7.558], [4.182, 2.348, 13.658], [3.919, 0.864, 10.078], [9.724, 2.888, 8.039], [2.887, 0.908, 7.744], [4.263, 3.494, 6.712], [10.034, 6.24, 5.548], [2.75, 7.453, 10.187], [5.496, 3.978, 10.889], [4.219, 4.968, 6.045], [8.416, 6.094, 10.195], [3.223, 1.894, 9.042], [4.536, 9.042, 9.244], [9.272, 5.954, 12.639], [7.697, 0.242, 5.569], [1.198, 2.861, 11.27], [8.454, 5.959, 5.925], [0.814, 9.222, 9.843], [0.312, 5.724, 12.014], [5.217, 5.508, 11.367], [3.634, 6.554, 7.906], [2.22, 6.694, 5.742], [8.522, 0.203, 11.293], [1.938, 1.7, 6.657], [7.77, 4.581, 5.334], [6.352, 8.117, 5.828], [4.83, 7.526, 5.684], [7.345, 4.046, 9.002], [5.313, 10.462, 9.998], [10.442, 1.821, 11.543], [3.028, 2.708, 5.956], [8.918, 8.79, 8.707], [8.55, 5.162, 8.889], [8.655, 2.882, 6.852], [9.299, 1.8, 9.183], [6.59, 5.949, 12.197], [2.33, 0.875, 13.978], [1.968, 2.51, 9.903], [9.002, 1.662, 10.763], [7.491, 9.409, 8.212], [9.236, 10.458, 5.125], [0.541, 7.594, 7.643], [7.303, 9.723, 11.834], [6.641, 9.567, 5.096], [3.904, 3.24, 8.304], [10.012, 4.357, 8.674], [6.805, 9.801, 9.577], [6.643, 8.289, 7.411], [4.066, 7.477, 9.266], [6.639, 3.065, 10.154], [1.82, 8.882, 12.302], [7.672, 0.173, 7.203], [7.865, 8.185, 11.77], [0.144, 10.117, 7.41], [0.609, 8.67, 5.242], [5.844, 3.1, 6.54], [0.024, 8.908, 8.491], [0.727, 7.261, 6.042], [7.322, 1.73, 5.017], [8.026, 6.562, 11.696], [0.475, 4.311, 11.256], [5.126, 6.523, 10.098], [1.306, 0.767, 5.485], [0.179, 10.134, 5.78], [1.528, 8.194, 10.907], [0.671, 2.4, 7.458], [4.921, 7.124, 19.241], [3.73, 6.478, 6.309], [7.495, 7.1, 5.283], [6.149, 1.613, 9.687], [7.357, 3.101, 5.923], [7.319, 8.614, 20.418], [0.852, 8.539, 15.688], [7.433, 7.125, 24.555], [1.155, 3.524, 20.936], [7.392, 5.657, 20.584], [8.581, 1.875, 24.983], [7.964, 3.304, 19.968], [8.907, 3.626, 23.17], [10.485, 0.118, 19.347], [7.836, 0.455, 19.768], [3.331, 5.372, 24.981], [0.933, 3.622, 22.977], [0.894, 8.874, 24.936], [1.321, 0.117, 20.9], [0.41, 9.728, 17.108], [8.582, 8.873, 24.983], [9.272, 1.884, 19.449], [6.182, 3.627, 22.97], [3.685, 5.553, 19.366], [3.651, 8.795, 18.536], [1.092, 7.124, 20.722], [7.433, 3.625, 24.556], [3.337, 8.879, 24.979], [6.14, 8.876, 24.924], [4.773, 8.877, 23.45], [2.179, 10.037, 17.965], [10.024, 8.876, 23.461], [3.336, 1.876, 24.979], [0.402, 0.971, 16.173], [3.652, 3.625, 23.162], [10.236, 1.876, 21.337], [2.326, 6.972, 18.806], [4.991, 8.875, 21.415], [3.657, 7.126, 23.17], [5.263, 4.067, 19.097], [4.772, 1.877, 23.45], [7.436, 0.124, 24.556], [0.892, 1.877, 24.938], [10.024, 1.876, 23.462], [2.186, 3.624, 24.56], [6.052, 0.003, 20.725], [8.599, 5.284, 17.646], [8.905, 7.128, 23.165], [6.136, 5.376, 24.927], [2.186, 7.125, 24.561], [6.183, 7.124, 22.968], [0.935, 7.128, 22.976], [4.423, 8.728, 16.814], [3.656, 0.128, 23.163], [10.314, 5.361, 21.338], [2.258, 8.886, 20.598], [2.191, 0.125, 24.562], [5.446, 1.909, 21.214], [6.065, 7.149, 20.892], [0.014, 3.634, 19.303], [2.25, 1.869, 20.616], [9.188, 1.979, 17.461], [0.888, 5.38, 24.928], [2.268, 5.249, 20.733], [8.578, 5.378, 24.98], [4.77, 5.375, 23.452], [6.249, 3.763, 20.841], [6.14, 1.878, 24.923], [4.898, 5.362, 21.292], [10.005, 7.154, 19.454], [9.049, 5.197, 19.468], [10.293, 8.903, 21.342], [8.909, 0.125, 23.17], [0.935, 0.124, 22.981], [6.184, 0.124, 22.97], [9.078, 9.044, 19.663], [10.02, 5.378, 23.456], [5.369, 2.932, 16.963], [4.982, 10.267, 19.1], [2.943, 5.835, 13.291], [7.418, 0.834, 14.051], [4.76, 3.723, 17.822], [8.244, 1.125, 15.042], [7.753, 3.741, 15.801], [0.02, 3.327, 15.954], [3.832, 5.589, 12.239], [2.203, 2.77, 12.513], [6.458, 1.769, 13.626], [1.507, 5.724, 13.137], [10.204, 2.154, 16.492], [5.189, 1.511, 14.11], [7.479, 10.058, 13.464], [7.925, 2.801, 11.181], [3.024, 1.674, 16.438], [3.488, 4.337, 17.691], [3.68, 8.869, 14.184], [1.217, 5.892, 16.042], [0.014, 10.279, 13.52], [4.991, 0.548, 15.036], [6.647, 10.283, 16.926], [3.31, 6.261, 14.492], [5.704, 10.066, 11.608], [2.884, 1.923, 13.359], [9.049, 9.135, 17.684]]}, "structure_after_r2SCAN": {"cell_angstrom": [10.5, 10.5, 30.0], "elements": "O O O O Si O Si O O O O O Si O O Si Si Si O Si Si O O O Si O Si O O Si O O O Si O O O O O Si Si O O Si O O O O O Si Si O O O O O O Si Si O Si O O O Si Si O O Si O O Si O O Hf Hf O O O O O O O O O Hf Hf O Hf O Hf Hf Hf Hf O O Hf O Hf O O O O O O O O Hf Hf O Hf Hf Hf O O O Hf O O O O O O Hf O Hf O O O O O O Hf Hf O O O Hf O O O O Hf Hf O O B B B O Ba O O O O O B B O O Ba O Ba Ba Ba O Ba O O B O", "tags": "101100001101111010111001000011101101111100010001011101000000111001010010112112121122211212111222212212111212222211222221211211111212212111122212111111111111111111111111111", "positions_angstrom": [[0.419, 7.065, 11.12], [8.443, 6.073, 7.558], [4.366, 2.435, 13.45], [3.943, 0.878, 10.078], [9.724, 2.888, 8.039], [2.887, 0.908, 7.744], [4.263, 3.494, 6.712], [10.034, 6.24, 5.548], [2.73, 7.357, 10.142], [5.537, 3.975, 10.904], [4.219, 4.968, 6.045], [8.454, 6.101, 10.196], [3.236, 1.891, 9.032], [4.519, 9.032, 9.312], [9.294, 5.934, 12.654], [7.697, 0.242, 5.569], [1.248, 2.915, 11.242], [8.454, 5.959, 5.925], [0.845, 9.221, 9.828], [0.358, 5.761, 12.038], [5.25, 5.507, 11.346], [3.634, 6.554, 7.906], [2.22, 6.694, 5.742], [8.573, 0.23, 11.272], [1.938, 1.7, 6.657], [7.77, 4.581, 5.334], [6.352, 8.117, 5.828], [4.83, 7.526, 5.684], [7.35, 4.052, 9.007], [5.327, 10.46, 10.026], [10.485, 1.886, 11.528], [3.028, 2.708, 5.956], [8.919, 8.798, 8.724], [8.557, 5.163, 8.883], [8.655, 2.882, 6.852], [9.312, 1.791, 9.173], [6.621, 5.967, 12.185], [2.608, 0.863, 13.781], [1.979, 2.514, 9.877], [9.046, 1.695, 10.749], [7.491, 9.409, 8.212], [9.236, 10.458, 5.125], [0.541, 7.594, 7.643], [7.365, 9.742, 11.822], [6.641, 9.567, 5.096], [3.904, 3.24, 8.304], [10.012, 4.357, 8.674], [6.809, 9.786, 9.591], [6.643, 8.289, 7.411], [4.075, 7.455, 9.264], [6.677, 3.069, 10.169], [1.988, 8.902, 12.223], [7.672, 0.173, 7.203], [7.912, 8.195, 11.8], [0.144, 10.117, 7.41], [0.609, 8.67, 5.242], [5.844, 3.1, 6.54], [0.024, 8.908, 8.491], [0.727, 7.261, 6.042], [7.322, 1.73, 5.017], [8.063, 6.569, 11.689], [0.543, 4.371, 11.249], [5.162, 6.524, 10.085], [1.306, 0.767, 5.485], [0.179, 10.134, 5.78], [1.583, 8.192, 10.87], [0.671, 2.4, 7.458], [5.403, 7.343, 18.976], [3.73, 6.478, 6.309], [7.495, 7.1, 5.283], [6.187, 1.607, 9.745], [7.357, 3.101, 5.923], [7.798, 8.838, 20.098], [1.28, 8.712, 15.478], [7.974, 7.36, 24.265], [1.654, 3.749, 20.64], [7.871, 5.893, 20.237], [9.122, 2.11, 24.693], [8.471, 3.538, 19.696], [9.448, 3.861, 22.88], [10.99, 0.359, 19.042], [8.366, 0.682, 19.562], [3.871, 5.606, 24.69], [1.474, 3.857, 22.687], [1.435, 9.109, 24.645], [1.819, 0.361, 20.601], [0.902, 9.921, 16.875], [9.123, 9.108, 24.693], [9.754, 2.116, 19.143], [6.722, 3.862, 22.68], [4.173, 5.775, 19.111], [4.143, 9.006, 18.253], [1.603, 7.361, 20.434], [7.974, 3.86, 24.266], [3.877, 9.114, 24.689], [6.681, 9.111, 24.634], [5.313, 9.112, 23.16], [2.698, 10.275, 17.684], [10.565, 9.11, 23.171], [3.876, 2.11, 24.689], [0.757, 1.133, 15.926], [4.193, 3.86, 22.872], [10.754, 2.108, 21.043], [2.794, 7.209, 18.599], [5.501, 9.114, 21.13], [4.198, 7.361, 22.88], [5.751, 4.283, 18.796], [5.313, 2.112, 23.159], [7.977, 0.359, 24.266], [1.432, 2.112, 24.648], [10.565, 2.111, 23.172], [2.727, 3.859, 24.27], [6.548, 0.232, 20.412], [9.228, 5.516, 17.326], [9.446, 7.363, 22.874], [6.676, 5.611, 24.637], [2.727, 7.36, 24.27], [6.724, 7.359, 22.678], [1.476, 7.363, 22.686], [4.912, 8.782, 16.564], [4.196, 0.363, 22.873], [10.813, 5.576, 21.048], [2.759, 9.134, 20.346], [2.731, 0.36, 24.271], [5.948, 2.139, 20.931], [6.564, 7.382, 20.597], [0.526, 3.85, 18.993], [2.765, 2.106, 20.333], [9.561, 2.21, 17.176], [1.429, 5.614, 24.638], [2.773, 5.463, 20.486], [9.119, 5.613, 24.689], [5.31, 5.61, 23.162], [6.74, 3.992, 20.524], [6.681, 2.113, 24.633], [5.404, 5.59, 21.01], [10.508, 7.387, 19.197], [9.556, 5.425, 19.171], [10.803, 9.155, 21.062], [9.449, 0.36, 22.88], [1.475, 0.359, 22.69], [6.724, 0.359, 22.68], [9.565, 9.291, 19.4], [10.561, 5.613, 23.165], [5.796, 3.274, 16.591], [5.516, 10.458, 18.78], [3.013, 5.902, 13.256], [7.632, 0.985, 13.861], [5.203, 3.984, 17.518], [8.573, 1.341, 14.729], [8.156, 3.955, 15.398], [0.411, 3.478, 15.633], [3.861, 5.586, 12.199], [2.288, 2.821, 12.458], [6.661, 1.898, 13.442], [1.564, 5.783, 13.148], [10.571, 2.328, 16.198], [5.4, 1.646, 13.942], [7.561, 10.132, 13.454], [7.991, 2.846, 11.177], [3.338, 2.036, 16.164], [3.908, 4.563, 17.472], [3.919, 8.986, 13.993], [1.383, 6.043, 15.973], [0.232, 10.352, 13.354], [5.233, 0.75, 14.936], [7.076, 10.276, 16.555], [3.431, 6.364, 14.425], [5.747, 10.069, 11.642], [3.077, 1.956, 13.181], [9.53, 9.336, 17.438]]}, "run_times": ["melt and quench of 2 cells with the learned potential PET-MAD, 64 runs (171 atoms): 2,115 to 7,243 s each on 4 vCPUs (AMD EPYC, Intel Xeon).", "r²SCAN relaxation, 126 runs (171 atoms): 145 to 894 s each on 16 vCPUs (AMD EPYC, Intel Xeon).", "HSE06 single point, 4 runs (171 atoms): 556 to 896 s each on 16 vCPUs (AMD EPYC, Intel Xeon)."]}